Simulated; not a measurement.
{"property": "migration barrier of a dopant or an impurity", "host": "GaAs", "host_structure": "zinc-blende", "guest": "Ta", "defect": "interstitial Ta", "charge": 2, "unpaired_electrons": 3, "choice_of_charge": "A rough first look in r²SCAN tried the charges +2, +1 and 0. This one was taken as the lowest of those over part of the gap. It needn't be the stable one at a given Fermi level.", "definition": "The highest point of the lowest path that was found on which the guest can travel without end in at least one direction, counted from the defect's lowest form (a form is a relaxed local minimum), at a fixed charge and spin. As for diffusion in equilibrium, the path needn't pass through that form, though a guest that starts there has to get out of it first. The guest may take a host atom's site while that atom stays beside it (within 3.3 Å for the lowest form, unless the path has a lower one, and about 4.7 Å on the way, or 0.3 Å more in the larger cell). It leaves out the energy to form the defect, and any trapping at others.", "method": "Plane-wave PAW DFT in our DFT code, on the host's r²SCAN lattice, with the supercell fixed and all atoms free. Forms were relaxed from many starts and joined by climbing-image elastic bands, in r²SCAN at 420 eV, in 64 sites with 2×2×2 k-points. The search then went on from its low forms and hops in 216 sites with one mean-value k-point. In all it took 154 relaxations and 79 bands in r²SCAN. r²SCAN's barrier is from single points on the deciding structures, at 520 eV with 2×2×2 k-points. HSE06's adds to each of those the change from r²SCAN to HSE06 in the 64-site cell, where both relaxed the forms and the bands. HSE06 had no search of its own. The number of unpaired electrons was held, and a path on which it changes could be lower. A charged cell has a uniform background, and no correction, which would nearly cancel in a barrier. There is no zero-point, thermal, spin–orbit or added dispersion term.", "known_errors": "Against measured barriers of interstitials, r²SCAN missed 13 in covalent semiconductors, mostly silicon, by 0.11 eV on average (at worst 0.75 too low); 5 of H, Li and He in TiO₂, SnO₂ and In₂O₃ by 0.42 eV on average (at worst 1.15 too low); and 10 loosely measured ones, most in nitrides, by 0.43 eV on average (at worst 1.15 too low). HSE06 did about as well. None was of a halogen or in HfO₂, ZrO₂ or Al₂O₃, and a measured barrier can include trapping or be along a harder direction. The search can miss a lower form or path. A second one, with other random starts and twice the effort, moved 3 of 97 barriers by over 0.1 eV. VASP, on the same structures, came within 0.02 eV of 18 r²SCAN barriers of closed-shell defects in hosts with a gap, on average, and 0.11 at worst.", "doubts": ["Some of these results are doubtful; see the notes after them."], "migration_barrier_eV": {"r2SCAN": 1.83, "HSE06": null}, "r2SCAN_barrier_is_for_travel": "in all three dimensions", "why_null": {"HSE06": "Its elastic band in the smaller cell didn't converge to a saddle."}, "directions": {"about": "These are r²SCAN's as relaxed, and those by extent count from form A. Directions and planes are in the conventional cell, and stand for their equivalents, which together may span more dimensions than one path does. All but the lowest had a lighter search, and so are upper bounds.", "r2SCAN_barriers_by_extent_of_travel_eV": {"in all three dimensions": 1.83}}, "path": {"about": "Structures and energies here are r²SCAN's as relaxed, before the final single points, and energies count from form A. A letter stands for all of a form's copies by symmetry, and a hop may be taken either way. Up to five of the lowest forms are listed, with those on the path. Other atoms than those named may lie well off their sites.", "forms": {"A": {"r2SCAN_energy_eV": 0.0, "is": "Ta between the sites. Nearest to the guest are 4 Ga at 2.67 Å and 6 As at 2.85 Å."}, "B": {"r2SCAN_energy_eV": 0.99, "is": "Ta between the sites. Nearest to the guest are 4 As at 2.55 Å and 6 Ga at 2.95 to 2.96 Å."}, "C": {"r2SCAN_energy_eV": 1.07, "is": "Ta on a site of Ga, with a displaced Ga atom 2.6 Å from it. Nearest to the guest are 4 As at 2.55 to 2.56 Å and 1 Ga at 2.58 Å."}, "D": {"r2SCAN_energy_eV": 1.47, "is": "Ta on a site of Ga, with a displaced Ga atom 2.8 Å from it. Nearest to the guest are 4 As at 2.50 to 2.56 Å and 1 Ga at 2.84 Å."}}, "hops": [{"hop": 1, "between": ["A", "B"], "largest_moves": "Ta by 2.5 Å", "r2SCAN_energies_along_it_eV": [0.0, 0.48, 1.83, 1.46, 1.1, 1.04, 1.01, 1.01, 0.99, 1.02, 0.96, 0.99], "is_the_highest": true, "its_moments_or_occupations_change_on_the_way": true}], "a_sequence_of_hops_that_repeats": [1, 1], "at_the_highest_saddle": "Nearest to the guest are 3 As at 2.52 to 2.56 Å and 3 Ga at 2.60 to 2.71 Å."}, "other_spins_with_energies_over_this_lowest_form": [{"unpaired_electrons": 1, "lowest_form_eV": {"r2SCAN": 0.31}, "top_of_its_path_eV": {"r2SCAN": 1.73}}], "r2SCAN_as_relaxed_by_sites_in_the_supercell_eV": {"64": 1.87, "216": 1.83, "64, for the larger cell's form and saddle": 1.87}, "structures": {"about": "The cells are the host's r²SCAN ones. The atoms are those within 4.5 Å of the guest, in Å from it, as r²SCAN relaxed them. The saddle needn't lie beside the lowest form.", "space_group": "F-43m (216)", "conventional_cell_ang": [[5.667, 0.0, 0.0], [0.0, 5.667, 0.0], [0.0, 0.0, 5.667]], "supercell_ang": [[0.0, 0.0, 17.001], [17.001, 0.0, 0.0], [0.0, 17.001, 0.0]], "lowest_form": ["Ta 0.00 0.00 0.00", "Ga 1.54 -1.54 1.54", "Ga -1.54 -1.54 -1.54", "Ga 1.54 1.54 -1.54", "Ga -1.54 1.54 1.54", "As 0.00 0.00 -2.85", "As 2.85 0.00 0.00", "As 0.00 2.85 0.00", "As 0.00 -2.85 0.00", "As 0.00 0.00 2.85", "As -2.85 0.00 0.00"], "highest_saddle": ["Ta 0.00 0.00 0.00", "As -2.39 -0.66 0.44", "As 0.69 2.40 0.43", "As 0.60 -0.58 -2.42", "Ga -0.83 0.88 2.30", "Ga -0.93 -2.31 -1.00", "Ga 2.35 0.94 -0.97", "Ga 1.99 -1.94 1.89", "As 0.61 -3.46 0.51", "As 0.66 -0.62 3.48", "As 3.53 -0.58 0.51", "Ga -3.72 0.87 -0.98", "As -2.23 2.26 -2.35", "Ga -0.83 3.74 -1.00", "Ga -0.85 0.88 -3.82"]}, "notes_on_the_results": {"doubts": ["If the spin changes on the way, to 1 unpaired electrons, the barrier in r²SCAN could be as low as 1.73 eV. The crossing between the spins wasn't calculated."]}, "warnings_in_any_run_including_those_set_aside": {"cutoff_below_recommended": "The cutoff of 420 eV is below the recommended 500 eV.", "changed_orbitals": "An atom's p, d or f electrons moved to other orbitals or atoms between two SCF runs.", "changed_spin": "The magnetic moment of an atom or the cell changed by 0.5 Bohr magnetons between two SCF runs.", "neb_electronic_states": "The barrier may be based on energies from two different electronic states.", "neb_end_point": "The first end point has a residual force of 0.11 eV/Å, so the barrier from this end point is underestimated."}, "run_times": ["a first look at one charge, with several r²SCAN relaxations side by side, in our DFT code (65 atoms): 2,468 s on 16 vCPUs (AMD EPYC).", "a stretch of the search, which is many r²SCAN relaxations and elastic bands, in our DFT code, 17 runs (65 to 217 atoms): 2,251 to 22,849 s each on 32 vCPUs (AMD EPYC, Intel Xeon).", "r²SCAN single point, in our DFT code, 6 runs (65 atoms): 78 to 164 s each on 16 vCPUs (AMD EPYC).", "r²SCAN single point, at the higher cutoff and on the finer mesh, in our DFT code, 6 runs (217 atoms): 546 to 1,298 s each on 32 vCPUs (AMD EPYC).", "relaxations in r²SCAN and then in HSE06, in our DFT code, 2 runs (65 atoms): 835 to 937 s each on 16 vCPUs (AMD EPYC).", "elastic bands in r²SCAN and then in HSE06, with their ends' relaxations, in our DFT code, 8 runs (65 atoms): 2,627 to 6,034 s each on 32 vCPUs (AMD EPYC, Intel Xeon).", "HSE06 single point, in our DFT code (65 atoms): 845 s on 16 vCPUs (AMD EPYC).", "relaxations in r²SCAN and then in HSE06, in our DFT code (65 atoms): 1,051 s on 32 vCPUs (AMD EPYC)."]}